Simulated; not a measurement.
{"formula": "NaAcW2O8", "space_group": "I-4", "property": "Bader charges", "method": {"name": "r²SCAN, with Bader's analysis of the density", "program": "our DFT code", "known_error": "In our tests on over 100 crystals, our DFT code's and VASP's mean charges of an element differed by 0.01 e in the median, and by about 0.3 e at most, in perchlorates, where our DFT code's match a calculation with all the electrons."}, "notes": ["A Bader charge is not an oxidation state: in a salt it's usually smaller, and in an alloy it also counts how the atoms share the space.", "Our own script averages the atoms' charges, and gives any maximum of the density on a bond between two like atoms of a non-metal or metalloid to those atoms.", "The values leave out spin–orbit coupling.", "The remaining notes are on the crystal's structure and ground state.", "In a wide-gap oxide of Ti, V, Nb, Ta, Mo or W, the gap in r²SCAN is typically 0 to 15% below the measured edge of absorption, by our tests."], "values": {"mean_charges_e": {"Na": 0.91, "Ac": 2.42, "W": 2.98, "O": -1.16}, "mean_basin_volumes_Å3": {"Na": 9.0, "Ac": 20.8, "W": 10.4, "O": 15.6}}, "structure": {"cell": {"a": 5.454, "c": 11.811}, "sites": [["Na", "2a", 0, 0, 0], ["Ac", "2c", 0, 0.5, 0.25], ["W", "2b", 0, 0, 0.5], ["W", "2d", 0, 0.5, 0.75], ["O", "8g", 0.1426, 0.2299, 0.4151], ["O", "8g", 0.1406, 0.7362, 0.8324]], "relaxed_in": "r²SCAN", "starting_structure": "a calculated one from the Alexandria database"}, "ground_state": {"method": "r²SCAN", "program": "our DFT code", "energy_above_hull_meV_per_atom": 0, "magnetic_order": "none"}, "run_times": {"this_property": ["Our DFT code, r²SCAN single point with Bader charges (12 atoms, 200 k-points): 32 s on 4 vCPUs (Intel Xeon)."]}}